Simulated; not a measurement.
{"material": "amorphous Al₀.₉Hf₀.₁O₁.₅₅ on 4H-SiC", "family": "amorphous insulators on GaN and silicon carbide", "design": {"channel": "4H-SiC", "host": "Al", "guest": "Hf", "share": 0.1, "nitrogen": 0}, "what": "one cell of amorphous Al₀.₉Hf₀.₁O₁.₅₅", "formula": "Al42Hf5O73", "method": "Quenched from the melt with the learned potential PET-MAD, which also gave the vibrations, and relaxed with its cell in r²SCAN (our DFT code). The gap with vibrations is from one snapshot, so its difference from the gap at rest is noisy. A gap is at Γ. It passes over one filled level for every 20 anions, and up to as many empty ones that are spread over fewer than ten atoms. Our DFT code is version 0.2.0, and VASP is version 6.6.1, in our patched build r10. PET-MAD gives forces in two ways, as the gradient of its energy and by a quicker direct prediction, which needn't agree with it. This cell was quenched with the gradient, and the glasses in the method's own check against measurements with the direct forces. The optical permittivity is from r²SCAN in VASP.", "check_against_measurements": {"summary": "Barriers for holes were compared with 18 photoemission values from three groups, mostly of simple oxides on GaN. A change of insulator within one group's values was 0.63 eV off, against 1.03 eV for predicting no change, but among the metal oxides alone it was hardly better than predicting no change. Barriers for electrons failed the same check (1.6 eV off, no better than no change), and oxynitrides, the interface's own dipole and the other properties are unchecked.", "properties": {"barrier for holes": {"bar": "missed, with an error in a change of 0.63 eV, where 0.5 was allowed and predicting no change gives 1.03", "least_change_taken_as_resolved": "0.65 eV"}}, "failed": {"barrier for electrons": "an error in a change of 1.63 eV, against a bar of 0.50 and 1.60 for predicting no change"}}, "known_limit": "Against 12 measured cases on GaN and SiC, ten of this method's conduction edges were within about 0.8 eV, as often high as low. MgO's was about 3 eV too low, and that of an oxide of Al and Ti 1.5 eV too high. So a change in the barrier for electrons between insulators was no better than predicting none.", "caveats": ["By our own rule, a cell is partly crystallised if its cations' strongest Bragg peak is over half a perfect crystal's. Glassy ones have 0.15 to 0.4 of it, and some lie between.", "The hybrid's gaps of these glasses can miss those of real films by about 2 eV either way. Silica's is 9.9 eV against a measured 8.9 (Afanas'ev and Stesmans, 2000), and MgO's barriers on GaN are 2.3 eV for holes and 0.1 for electrons, against a measured 1.2 and 2.8 (Supardan and colleagues, 2019)."], "quench_ps": 13.8, "partly_crystallised": false, "density_g_cm3": 4.023, "optical_permittivity_zz": 2.971, "gap_ev": {"r2scan": 4.426, "hse06": 5.492, "dielectric_dependent_pbe0": 7.103, "dielectric_dependent_pbe0_with_vibrations": 6.884}, "cations": {"Al": {"anions_around": 4.5, "median_bond_angstrom": 1.804}, "Hf": {"anions_around": 6.6, "median_bond_angstrom": 2.113}}, "largest_force_left_ev_angstrom": 0.032, "structure_from_learned_potential": {"lattice_angstrom": [[10.989, 0.0, 0.0], [0.0, 10.989, 0.0], [0.0, 0.0, 10.989]], "sites_fractional": [["O", 0.6019, 0.8558, 0.2652], ["O", 0.9657, 0.2408, 0.1224], ["O", 0.312, 0.994, 0.6605], ["O", 0.2027, 0.5906, 0.2011], ["O", 0.6717, 0.5136, 0.6376], ["Al", 0.4358, 0.8872, 0.9042], ["Al", 0.6993, 0.4143, 0.5089], ["O", 0.8087, 0.2705, 0.2772], ["O", 0.3077, 0.9505, 0.9797], ["O", 0.1298, 0.8639, 0.8333], ["O", 0.1094, 0.151, 0.6789], ["O", 0.5073, 0.017, 0.1334], ["Al", 0.495, 0.7297, 0.7048], ["O", 0.3763, 0.7958, 0.2159], ["Al", 0.7951, 0.259, 0.1051], ["O", 0.453, 0.1729, 0.6357], ["Al", 0.5586, 0.5088, 0.2598], ["O", 0.4061, 0.427, 0.2484], ["O", 0.1693, 0.098, 0.0731], ["Al", 0.644, 0.7419, 0.3729], ["Al", 0.3296, 0.5086, 0.1267], ["Hf", 0.9682, 0.4676, 0.9169], ["Al", 0.6294, 0.9677, 0.4914], ["Al", 0.814, 0.6095, 0.1824], ["Al", 0.2377, 0.7373, 0.2703], ["O", 0.2647, 0.6951, 0.421], ["O", 0.9683, 0.6752, 0.2497], ["O", 0.3126, 0.0253, 0.2459], ["Al", 0.3336, 0.0697, 0.0915], ["O", 0.4604, 0.7411, 0.557], ["Hf", 0.9345, 0.0811, 0.7414], ["O", 0.7351, 0.9116, 0.9414], ["O", 0.3817, 0.4732, 0.4962], ["Al", 0.0751, 0.1282, 0.5222], ["O", 0.7611, 0.1082, 0.8271], ["Al", 0.3582, 0.0906, 0.5094], ["Hf", 0.7272, 0.7279, 0.9146], ["O", 0.0524, 0.8362, 0.0405], ["O", 0.6383, 0.3102, 0.7526], ["O", 0.3235, 0.6595, 0.0081], ["Al", 0.8315, 0.5539, 0.641], ["Al", 0.6923, 0.2013, 0.3618], ["Al", 0.585, 0.4689, 0.7809], ["Al", 0.0508, 0.5356, 0.2154], ["O", 0.2971, 0.1942, 0.8405], ["Al", 0.889, 0.985, 0.3708], ["O", 0.1128, 0.5981, 0.8883], ["O", 0.8566, 0.4573, 0.5088], ["O", 0.6479, 0.0332, 0.6362], ["O", 0.3619, 0.7917, 0.7885], ["Al", 0.9338, 0.8531, 0.5935], ["O", 0.625, 0.7989, 0.7686], ["Al", 0.2726, 0.4541, 0.6088], ["Al", 0.1382, 0.9637, 0.9673], ["Al", 0.4098, 0.6294, 0.4633], ["O", 0.5943, 0.4189, 0.3896], ["O", 0.131, 0.8582, 0.266], ["O", 0.8934, 0.4826, 0.7632], ["O", 0.2889, 0.4014, 0.7619], ["O", 0.8818, 0.6937, 0.5896], ["Al", 0.0442, 0.7446, 0.9045], ["Al", 0.1542, 0.6762, 0.5387], ["O", 0.4101, 0.2082, 0.0572], ["Al", 0.9096, 0.6785, 0.4226], ["O", 0.9345, 0.8389, 0.4267], ["O", 0.1303, 0.3838, 0.5989], ["O", 0.2011, 0.0476, 0.4597], ["O", 0.2375, 0.6069, 0.6566], ["O", 0.9544, 0.022, 0.5511], ["O", 0.1091, 0.8137, 0.6066], ["Al", 0.691, 0.9628, 0.7844], ["O", 0.3431, 0.2333, 0.44], ["O", 0.4934, 0.5661, 0.1108], ["O", 0.7392, 0.0492, 0.3937], ["Al", 0.1676, 0.2825, 0.7523], ["Al", 0.0583, 0.1936, 0.003], ["O", 0.4678, 0.5814, 0.7611], ["O", 0.5482, 0.2126, 0.2923], ["Al", 0.7795, 0.2673, 0.8179], ["O", 0.8631, 0.9203, 0.2153], ["O", 0.0159, 0.0788, 0.3097], ["O", 0.4947, 0.4061, 0.9109], ["O", 0.0466, 0.5863, 0.4612], ["O", 0.5082, 0.0122, 0.8373], ["Al", 0.6108, 0.1899, 0.6453], ["Al", 0.4428, 0.3325, 0.3758], ["O", 0.6362, 0.3094, 0.0765], ["Al", 0.6063, 0.4595, 0.0268], ["Al", 0.9901, 0.8269, 0.1888], ["Al", 0.5578, 0.1788, 0.1317], ["Al", 0.4555, 0.9408, 0.2732], ["O", 0.0007, 0.251, 0.4526], ["O", 0.6803, 0.2542, 0.5163], ["O", 0.8337, 0.3309, 0.9547], ["Al", 0.1663, 0.0128, 0.3078], ["Al", 0.2307, 0.8649, 0.7069], ["O", 0.6725, 0.5463, 0.9036], ["O", 0.7705, 0.6448, 0.3428], ["Al", 0.4446, 0.7191, 0.0925], ["O", 0.6942, 0.5053, 0.1656], ["O", 0.8893, 0.2482, 0.7065], ["O", 0.853, 0.9115, 0.7237], ["O", 0.5359, 0.8044, 0.0003], ["O", 0.6876, 0.825, 0.4956], ["Al", 0.0166, 0.4122, 0.4786], ["Hf", 0.2962, 0.571, 0.8509], ["O", 0.2777, 0.4279, 0.0003], ["O", 0.5215, 0.6394, 0.3474], ["O", 0.0338, 0.4073, 0.3054], ["Al", 0.3685, 0.3088, 0.9361], ["O", 0.9396, 0.522, 0.0954], ["O", 0.7605, 0.7346, 0.0965], ["Al", 0.9715, 0.2493, 0.2896], ["Al", 0.3923, 0.0927, 0.7589], ["Hf", 0.6982, 0.9293, 0.1187], ["O", 0.0809, 0.3162, 0.8929], ["O", 0.021, 0.0686, 0.9074], ["O", 0.4761, 0.9943, 0.4319], ["O", 0.8978, 0.6914, 0.8828], ["O", 0.7184, 0.111, 0.1176]]}, "structure_after_r2scan": {"lattice_angstrom": [[10.743, 0.116, -0.024], [0.116, 11.052, 0.072], [-0.024, 0.072, 11.104]], "sites_fractional": [["O", 0.6029, 0.8534, 0.2624], ["O", 0.9666, 0.246, 0.1254], ["O", 0.3149, 0.9996, 0.6563], ["O", 0.2076, 0.5895, 0.1994], ["O", 0.6689, 0.5217, 0.6347], ["Al", 0.4333, 0.8802, 0.9013], ["Al", 0.7003, 0.4076, 0.5214], ["O", 0.8076, 0.2678, 0.2801], ["O", 0.3076, 0.9508, 0.9776], ["O", 0.1256, 0.8736, 0.8276], ["O", 0.1128, 0.1463, 0.6786], ["O", 0.5074, 0.0193, 0.1339], ["Al", 0.4947, 0.7308, 0.6987], ["O", 0.3753, 0.7941, 0.2146], ["Al", 0.7923, 0.2622, 0.1099], ["O", 0.4633, 0.1757, 0.6434], ["Al", 0.5619, 0.4999, 0.264], ["O", 0.408, 0.4176, 0.2588], ["O", 0.1664, 0.0999, 0.065], ["Al", 0.6418, 0.7379, 0.3705], ["Al", 0.3288, 0.4908, 0.14], ["Hf", 0.9664, 0.4769, 0.9185], ["Al", 0.6287, 0.9614, 0.4851], ["Al", 0.8148, 0.6146, 0.1828], ["Al", 0.2383, 0.7342, 0.2723], ["O", 0.2645, 0.688, 0.4205], ["O", 0.9731, 0.6778, 0.2476], ["O", 0.3092, 0.0264, 0.2399], ["Al", 0.3327, 0.0706, 0.0859], ["O", 0.4623, 0.7368, 0.5514], ["Hf", 0.9359, 0.0799, 0.738], ["O", 0.7339, 0.9177, 0.936], ["O", 0.3875, 0.4669, 0.5028], ["Al", 0.0787, 0.125, 0.523], ["O", 0.7396, 0.12, 0.7931], ["Al", 0.3604, 0.086, 0.5123], ["Hf", 0.7261, 0.7318, 0.9168], ["O", 0.0536, 0.8378, 0.035], ["O", 0.642, 0.3239, 0.7483], ["O", 0.3238, 0.6821, 0.987], ["Al", 0.8316, 0.5569, 0.6404], ["Al", 0.6927, 0.2034, 0.3711], ["Al", 0.5875, 0.4752, 0.7815], ["Al", 0.0528, 0.5356, 0.2168], ["O", 0.2951, 0.1906, 0.8415], ["Al", 0.8875, 0.9834, 0.3609], ["O", 0.1132, 0.5997, 0.8838], ["O", 0.8592, 0.4531, 0.5173], ["O", 0.6402, 0.0183, 0.6281], ["O", 0.3628, 0.7991, 0.7775], ["Al", 0.9327, 0.8548, 0.5924], ["O", 0.6247, 0.795, 0.7684], ["Al", 0.2776, 0.4483, 0.6165], ["Al", 0.1357, 0.9681, 0.9641], ["Al", 0.4127, 0.6218, 0.4656], ["O", 0.6021, 0.4083, 0.3938], ["O", 0.1297, 0.857, 0.2639], ["O", 0.8816, 0.4838, 0.7689], ["O", 0.29, 0.3961, 0.7697], ["O", 0.8867, 0.6941, 0.5895], ["Al", 0.0476, 0.749, 0.9001], ["Al", 0.1554, 0.673, 0.5409], ["O", 0.4079, 0.2107, 0.0545], ["Al", 0.9116, 0.6829, 0.4227], ["O", 0.9349, 0.8418, 0.4268], ["O", 0.1318, 0.3807, 0.6039], ["O", 0.2028, 0.0412, 0.4572], ["O", 0.2382, 0.6001, 0.6577], ["O", 0.9568, 0.0221, 0.5554], ["O", 0.1121, 0.8126, 0.6049], ["Al", 0.6842, 0.9585, 0.7775], ["O", 0.3399, 0.2313, 0.451], ["O", 0.4793, 0.5617, 0.1141], ["O", 0.7381, 0.0477, 0.3924], ["Al", 0.1606, 0.2812, 0.7518], ["Al", 0.0514, 0.1981, 0.0008], ["O", 0.4671, 0.5854, 0.7586], ["O", 0.5456, 0.2076, 0.2995], ["Al", 0.7834, 0.2784, 0.8169], ["O", 0.8639, 0.9233, 0.21], ["O", 0.0137, 0.0797, 0.3084], ["O", 0.4916, 0.4125, 0.911], ["O", 0.048, 0.5844, 0.4607], ["O", 0.5087, 0.0047, 0.8364], ["Al", 0.6272, 0.1786, 0.661], ["Al", 0.4442, 0.326, 0.3872], ["O", 0.6284, 0.3195, 0.0934], ["Al", 0.6021, 0.4645, 0.0282], ["Al", 0.9902, 0.826, 0.1804], ["Al", 0.5544, 0.1828, 0.138], ["Al", 0.4535, 0.9392, 0.2703], ["O", 0.0068, 0.2504, 0.4524], ["O", 0.6903, 0.2468, 0.5271], ["O", 0.8278, 0.331, 0.9588], ["Al", 0.1652, 0.0089, 0.3078], ["Al", 0.2298, 0.8727, 0.702], ["O", 0.6703, 0.5526, 0.9083], ["O", 0.7747, 0.6433, 0.3415], ["Al", 0.4379, 0.7173, 0.09], ["O", 0.6919, 0.5156, 0.164], ["O", 0.9047, 0.2527, 0.7194], ["O", 0.8523, 0.9107, 0.7243], ["O", 0.5385, 0.803, 0.0044], ["O", 0.6897, 0.8188, 0.4899], ["Al", 0.0202, 0.4104, 0.4795], ["Hf", 0.3005, 0.5689, 0.8545], ["O", 0.2761, 0.4312, 0.0058], ["O", 0.5228, 0.6308, 0.3477], ["O", 0.037, 0.4075, 0.3067], ["Al", 0.3636, 0.3114, 0.9299], ["O", 0.9404, 0.524, 0.0973], ["O", 0.7681, 0.7419, 0.0953], ["Al", 0.9741, 0.2501, 0.2911], ["Al", 0.3946, 0.0938, 0.7582], ["Hf", 0.6945, 0.9332, 0.1127], ["O", 0.0789, 0.3209, 0.8941], ["O", 0.0098, 0.0736, 0.9083], ["O", 0.4724, 0.9889, 0.4276], ["O", 0.9002, 0.6891, 0.886], ["O", 0.7166, 0.1156, 0.1105]]}, "run_times": ["r²SCAN and HSE06 on the channel's crystal in our DFT code (8 atoms): 8 s on 16 vCPUs (Intel Xeon).", "melt and quench of the insulator on the channel with PET-MAD, 10 runs (292 atoms): 926 to 2,354 s each on 16 vCPUs (AMD EPYC, Intel Xeon).", "r²SCAN relaxation of the stack in our DFT code, 10 runs (388 atoms): 175 to 316 s each on 16 vCPUs (AMD EPYC, Intel Xeon).", "melt, quench and vibrations of the glass with PET-MAD, on its energy's gradient, 6 runs (120 atoms): 5,559 to 5,728 s each on 4 vCPUs (AMD EPYC).", "r²SCAN relaxation of the glass in our DFT code, 6 runs (120 atoms): 136 to 316 s each on 16 vCPUs (AMD EPYC, Intel Xeon).", "levels of the glass in our DFT code, once with HSE06 and twice with dielectric-dependent PBE0, 6 runs (120 atoms): 265 to 451 s each on 16 vCPUs (AMD EPYC, Intel Xeon)."]}